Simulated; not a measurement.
{"formula": "SrLaCoRuO6", "space_group": "Pc", "property": "Bader charges", "method": {"name": "r²SCAN+U (U = 2.3 eV on Co), with Bader's analysis of the density", "program": "our DFT code", "known_error": "In our tests on over 100 crystals, our DFT code's and VASP's mean charges of an element differed by 0.01 e in the median, and by about 0.3 e at most, in perchlorates, where our DFT code's match a calculation with all the electrons."}, "notes": ["A Bader charge is not an oxidation state: in a salt it's usually smaller, and in an alloy it also counts how the atoms share the space.", "Our own script averages the atoms' charges, and gives any maximum of the density on a bond between two like atoms of a non-metal or metalloid to those atoms.", "The remaining notes are on the crystal's structure and ground state.", "r²SCAN+U can choose the wrong magnetic order, or give one to a crystal that really has none."], "caution": "The crystal's structure or ground state is in some doubt; see the notes after the results.", "values": {"mean_charges_e": {"Sr": 1.63, "La": 2.17, "Co": 1.44, "Ru": 2.07, "O": -1.22}, "mean_basin_volumes_Å3": {"Sr": 15.4, "La": 17.6, "Co": 8.6, "Ru": 9.6, "O": 12.0}}, "structure": {"cell": {"a": 5.584, "b": 5.616, "c": 9.657, "beta": 125.42}, "sites": [["Sr", "2a", 0, 0.2181, 0], ["La", "2a", 0.4858, 0.2894, 0.4994], ["Co", "2a", 0.2447, 0.2471, 0.7489], ["Ru", "2a", 0.746, 0.2483, 0.2501], ["O", "2a", 0.0642, 0.0451, 0.2898], ["O", "2a", 0.4392, 0.464, 0.2153], ["O", "2a", 0.5031, 0.0309, 0.7107], ["O", "2a", 0.5632, 0.2652, 0.0071], ["O", "2a", 0.9073, 0.2392, 0.4927], ["O", "2a", 0.9931, 0.4787, 0.7859]], "relaxed_in": "r²SCAN+U (U = 2.3 eV on Co)", "starting_structure": "a calculated one from the Alexandria database"}, "ground_state": {"method": "r²SCAN+U", "program": "our DFT code", "energy_above_hull_meV_per_atom": 0, "magnetic_order": "antiferromagnetic"}, "notes_on_the_results": {"notes": ["The remaining notes are on the crystal's structure and ground state.", "The crystal has moments on Ru, which has no U, and in our tests on such compounds the gap in r²SCAN+U was typically a third of HSE06's.", "The ground state leaves out spin–orbit coupling, which is strong on Ru, and can change or remove the moments, and with them the order and any gap."]}, "run_times": {"this_property": ["Our DFT code, r²SCAN+U single point with Bader charges (40 atoms, 80 k-points, spin-polarised): 3.1 min on 16 vCPUs (AMD EPYC)."]}}